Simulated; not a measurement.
{"formula": "TlCeP2S7", "space_group": "P2_1/c", "property": "band gap", "method": {"name": "HSE06, without phonons or spin–orbit coupling", "program": "dft", "known_error": "We have no test on such magnets, and in our tests on 44 magnetic insulators of 3d metals HSE06 missed the measured gap by 0.7 eV on average."}, "notes": ["Spin–orbit coupling, which is left out, splits a partly filled f shell, and may change this gap markedly.", "The remaining notes are on the crystal's structure and ground state.", "r²SCAN leaves the 4f electron of trivalent Ce at the Fermi level, which can make an insulator a metal. A partly filled 4f shell has several states in r²SCAN, and a calculation can end in one that is up to 0.1 eV per atom above the lowest.", "r²SCAN+rVV10 can choose the wrong magnetic order, or give one to a crystal that really has none."], "caution": "The crystal's structure or ground state is in some doubt; see the notes after the results.", "structure": {"cell": {"a": 9.665, "b": 12.256, "c": 9.06, "beta": 90.39}, "sites": [["Tl", "4e", 0.104, 0.19, 0.1265], ["Ce", "4e", 0.3552, 0.6433, 0.6097], ["P", "4e", 0.2212, 0.5983, 0.9777], ["P", "4e", 0.3106, 0.0384, 0.8008], ["S", "4e", 0.1213, 0.7041, 0.1104], ["S", "4e", 0.1255, 0.5541, 0.79], ["S", "4e", 0.1585, 0.5223, 0.4284], ["S", "4e", 0.2457, 0.0577, 0.5778], ["S", "4e", 0.3491, 0.1961, 0.8543], ["S", "4e", 0.4101, 0.6626, 0.932], ["S", "4e", 0.4787, 0.5603, 0.3178]], "relaxed_in": "r²SCAN+rVV10", "starting_structure": "a calculated one from the Materials Project"}, "values": {"band_gap_eV": 3.34, "gap_type": "direct", "valence_top_at": "Γ", "conduction_bottom_at": "Γ", "least_direct_gap_eV": 3.34, "band_gap_with_spin_orbit_eV": null}, "ground_state": {"method": "r²SCAN+rVV10", "program": "dft", "energy_above_hull_meV_per_atom": 0, "band_gap_eV": 0.97, "band_gap_with_spin_orbit_eV": 0.92, "magnetic_order": "ferromagnetic", "kind_of_order_is_decided_in_this_method": false}, "notes_on_the_results": {"notes": ["Both edges belong to the majority spin.", "HSE06 with spin–orbit coupling isn't set up here for magnets. The change that the coupling makes in r²SCAN+rVV10 would leave a gap of 3.29 eV, but what it does to this partly filled shell there needn't hold in HSE06.", "The remaining notes are on the crystal's structure and ground state.", "The magnetic order is undecided, since the lowest states are too close to rank with confidence."]}, "run_times": {"this_property": ["HSE06 single point with band energies, with its SCF unconverged (44 atoms, 4 k-points, bands at 6 k-points, spin-polarised): 3.8 min on 32 vCPUs (AMD EPYC).", "HSE06 single point with band energies (44 atoms, 4 k-points, bands at 6 k-points, spin-polarised): 47 min on 32 vCPUs (AMD EPYC).", "Together these used 27 vCPU-hours."]}}